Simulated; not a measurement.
{"formula": "SrBSe3", "space_group": "P2_1/c", "property": "relaxed structure and formation energy", "method": {"name": "r²SCAN+rVV10", "program": "dft"}, "notes": ["A learned potential took the relaxation's first steps, and DFT finished it. No distortion of lower symmetry was looked for, except any that an order of spins or orbitals brings, so the crystal may be unstable against one.", "The hull is built from a list of measured and predicted phases of these elements, in the same method. Most of those were relaxed by a learned potential and then loosely by DFT, which in a few left the potential's cell as it was.", "A label such as Se1 counts that element's sites, in the structure's order.", "Our list of phases has no other structure of this formula, so none was compared.", "The gap in r²SCAN+rVV10 is typically 20 to 30% too narrow, by our tests."], "structure": {"cell": {"a": 7.917, "b": 7.022, "c": 11.69, "beta": 129.23}, "sites": [["Sr", "4e", 0.2258, 0.2137, 0.1373], ["B", "4e", 0.3125, 0.7265, 0.4998], ["Se", "4e", 0.1405, 0.5207, 0.3669], ["Se", "4e", 0.2595, 0.6726, 0.1298], ["Se", "4e", 0.4307, 0.1631, 0.4762]], "relaxed_in": "r²SCAN+rVV10", "before_relaxation": {"source": "a calculated one from the Alexandria database", "space_group": "P2_1/c", "cell": {"a": 7.963, "b": 7.274, "c": 11.969, "beta": 129.38}, "sites": [["Sr", "4e", 0.2263, 0.2144, 0.1371], ["B", "4e", 0.3151, 0.7332, 0.5069], ["Se", "4e", 0.1536, 0.5224, 0.385], ["Se", "4e", 0.2563, 0.6589, 0.1288], ["Se", "4e", 0.4342, 0.1614, 0.4768]]}}, "values": {"formation_energy_eV_per_atom": -0.979, "energy_above_hull_meV_per_atom": 80, "cohesive_energy_eV_per_atom": 4.25, "band_gap_eV": 1.44, "gap_is_direct": false, "least_direct_gap_eV": 1.46, "density_g_per_cm3": 4.42, "volume_Å3_per_atom": 25.17, "magnetic_order": "none", "dimensions_of_bonding": 3, "is_polar": false, "nearest_neighbours_Å": {"B–Se": 1.92, "Sr–Se": 3.16}, "neighbours": {"Sr": "9 Se (7 at 3.16 to 3.28 and 2 at 3.81 to 3.82 Å) [1 more Se at 4.39 Å]", "B": "3 Se (1 at 1.92, 1 at 1.95 and 1 at 2.02 Å)", "Se1": "1 B at 1.92 Å and 3 Sr (1 at 3.17, 1 at 3.23 and 1 at 3.82 Å)", "Se2": "1 B at 1.95 Å and 4 Sr (3 at 3.16 to 3.24 and 1 at 3.81 Å)", "Se3": "1 B at 2.02 Å, 1 Se at 2.45 Å (B–Se–Se 93°) and 2 Sr at 3.21 and 3.28 Å"}, "shortest_distances_of_other_pairs_Å": {"Sr–B": 3.45}, "lowest_mixture_of_other_formulas": [{"formula": "Sr2B4Se13", "space_group": "P2_1/c", "share_of_atoms": 0.543, "formation_energy_eV_per_atom": -0.618, "structure_is_by_analogy": true}, {"formula": "SrSe", "space_group": "Fm-3m", "share_of_atoms": 0.286, "formation_energy_eV_per_atom": -2.388, "structure_is_from": "the Materials Project"}, {"formula": "BSe", "space_group": "C2/m", "share_of_atoms": 0.171, "formation_energy_eV_per_atom": -0.238, "structure_is_from": "our own calculations"}], "energy_above_that_mixture_meV_per_atom": 80}, "notes_on_the_results": {"notes": ["Through its 9 Se, Sr shares a face with 1 Sr, edges with 5 Sr and 3 B, and corners with 6 Sr and 3 B. Through its 3 Se, B shares edges with 3 Sr, and corners with 3 Sr.", "The formation energy is relative to fcc Sr (ferromagnetic in r²SCAN+rVV10, unlike the real metal; the moments lower that metal by about 8 meV per Sr atom), α-rhombohedral B and trigonal Se.", "No moments survive from a start with parallel spins.", "The band gap is indirect, from a point near k = (0.32, 0.11, −0.74) to the zone-boundary point k = (0.5, 0, 0). At their nearest, the two edges' k-points lie 0.18 Å⁻¹ apart. The least direct gap lies at the zone-boundary point k = (0.5, 0, 0). Here k is in the reciprocal axes of the conventional cell."], "on_the_method": {"known_error": "On compounds with a large volume per atom in our tests, it missed measured formation enthalpies by 0.06 eV per atom and volumes by 1.7% on average. Its competing phases and elements may have used any of our builds. Put on one zero, their energies agreed within 0.13 meV per atom in nine of ten, but about one magnetic run in fifty ended in another state."}}, "run_times": {"relaxation_and_ground_state": ["The learned potential PET-MAD, first guess at the structure, which DFT may not use (20 atoms): 13 s on 4 vCPUs (AMD EPYC).", "r²SCAN+rVV10 single point, 2 runs (20 atoms): 12 s (24 k-points, spin-polarised) and 16 s (80 k-points) on 16 vCPUs (AMD EPYC).", "r²SCAN+rVV10 relaxation (20 atoms, 24 k-points, 12 steps): 22 s on 16 vCPUs (AMD EPYC).", "r²SCAN+rVV10 single point with band energies, 3 runs (20 atoms, 24 k-points): from 12 s (bands at 27 k-points) to 21 s (bands at 71 k-points) on 16 vCPUs (AMD EPYC), summing to 50 s.", "Together these used 28 vCPU-minutes."]}}